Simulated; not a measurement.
{"film": "amorphous In–Zn oxide (In:Zn = 1:5)", "defect": "none", "method": "Plane-wave PAW DFT in VASP 6.6.1, with the potentials In_d, Ga_d_GW, Zn, O and H, at 450 eV, in a periodic amorphous cell of about 72 metal atoms, made self-consistent at the one k-point (¼, ¼, ¼). Each run begins with a rough one in PBEsol, which in a charged cell gives a BRMIX warning, as it starts from neutral atoms. Every run is a single point at a structure that r²SCAN relaxed in our DFT code, in a cell that a learned potential had quenched. The O K edge is the absorption of X-rays by one O's 1s electron, in the dipole approximation, as the mean of three polarisations. The cell is made self-consistent, without spin, with a whole 1s electron or half of one taken from that O and from the cell, in the meta-GGA r²SCAN or LAK. With that density held, the empty levels are found at four special k-points. A line's energy is its level, plus the cost in total energy of the whole hole in the same functional, plus one constant for each method, which puts crystalline ZnO's highest peak at 537.6 eV, the median of seven published spectra, which span 1.1 eV. Lines are Gaussians, 1 eV wide at half height, and there are no vibrations or excitations of a second electron. Everything is for 528 to 548 eV. The edge is where the cross-section first reaches 0.25 Mb, the mean energy is weighted by it, and a peak is a maximum that stands out by 3% of the highest. An initial-state shift is the depth of r²SCAN's 1s level with no hole, less the mean in the perfect cell. The O were drawn at random. In, Ga and Zn count as bonded to O within 2.65, 2.35 and 2.5 Å, and to H within 2.45, 2.2 and 2.25, and H to O within 1.3.", "film's_making": "The film is modelled by 6 cubic, periodic and stoichiometric cells of 150 atoms, with no surface and no hydrogen of their own. A learned potential cooled each from a melt, at 30 K/ps from 1,900 to 700 K, at no pressure. Most compositions were cooled more slowly, but those like this one then tend to crystallise. 2 more of this film's cells were dropped for beginning to crystallise. r²SCAN relaxed the cells to zero pressure, though a cube keeps a shear stress of about 1 GPa, and aged them: it put a vacancy (neutral, and +2) or a proton at each O, or a hydride beside each metal atom, relaxed, undid that and relaxed again, and kept any form that was over 0.04 eV lower with no O–O or metal–metal bond. A wider search can still find lower ones. A sputtered or ALD film isn't made so, and its structure may differ.", "known_errors": "At three sites in r²SCAN with a whole hole, a 3×3×3 mesh in place of the four k-points changed the cross-section by 1% on average, and moved the edge and peaks by at most 0.1 eV, though a faint peak can come or go. No larger cell was tried, and no second code has repeated a spectrum.", "lab_check": "Six measured peaks of crystalline β-Ga₂O₃, In₂O₃ and Mg(OH)₂ were compared with our nearest ones. On the scale that we had fixed beforehand, from the highest peaks of ZnO and MgO, r²SCAN's with a whole hole were 1.0 eV off on average, or 30% of the peaks' spacing, which misses our bar of 15%. That matched different peaks of MgO, so after seeing the spectra we set the scale here on ZnO alone. On it the miss is 0.5 eV (15%) with a whole hole in either functional, which is no fresh test. Half a hole does as well on the oxides, but gives no separate first peak in the hydroxide. The heights weren't checked, and we found no measured spectrum of a film like these or of a defect.", "series": "O K edges: perfect cells of amorphous In–Zn oxide (In:Zn = 1:5)", "cell": {"name": "cell 4", "atoms": "In12 Zn60 O78", "side_Å": 12.29, "film's_density_g/cm³": 5.92}, "atoms": [{"O": "atom 91", "neighbours_(and_how_many_O_each_metal_has)": "Zn at 1.97 Å (4 O), Zn at 2.01 Å (5 O), Zn at 2.01 Å (4 O), In at 2.21 Å (5 O)", "initial-state_shift_in_r²SCAN_eV": 0.05, "cross-section_in_Mb_at_every_0.5_eV_from_528_eV": {"r²SCAN, whole hole": "0.00 0.00 0.00 0.00 0.00 0.01 0.05 0.17 0.40 0.67 0.84 0.78 0.78 0.84 0.87 0.85 0.81 0.79 0.72 0.61 0.63 0.66 0.64 0.61 0.54 0.51 0.51 0.48 0.48 0.49 0.47 0.44 0.44 0.42 0.40 0.38 0.35 0.32 0.33 0.35 0.35"}, "peaks_in_eV_(and_Mb)": {"r²SCAN, whole hole": "533.0 (0.84), 535.0 (0.87), 538.4 (0.66)", "r²SCAN, half a hole": "536.3 (1.00), 538.1 (0.83)", "LAK, whole hole": "533.0 (0.82), 535.2 (0.83), 538.4 (0.64), 542.4 (0.48)"}, "edge_eV": {"r²SCAN, whole hole": 531.69, "r²SCAN, half a hole": 531.43, "LAK, whole hole": 531.63}, "mean_energy_eV": {"r²SCAN, whole hole": 538.58, "r²SCAN, half a hole": 538.74, "LAK, whole hole": 538.56}}, {"O": "atom 96", "neighbours_(and_how_many_O_each_metal_has)": "Zn at 1.88 Å (4 O), Zn at 1.99 Å (5 O), Zn at 2.03 Å (5 O), Zn at 2.13 Å (5 O)", "initial-state_shift_in_r²SCAN_eV": -0.49, "cross-section_in_Mb_at_every_0.5_eV_from_528_eV": {"r²SCAN, whole hole": "0.00 0.00 0.00 0.00 0.02 0.05 0.12 0.24 0.38 0.54 0.69 0.78 0.84 0.90 0.89 0.78 0.68 0.66 0.68 0.68 0.60 0.57 0.64 0.69 0.67 0.66 0.63 0.61 0.59 0.56 0.53 0.46 0.41 0.41 0.40 0.34 0.31 0.31 0.30 0.31 0.31"}, "peaks_in_eV_(and_Mb)": {"r²SCAN, whole hole": "534.7 (0.91), 537.2 (0.69), 539.5 (0.69)", "r²SCAN, half a hole": "534.8 (1.01), 537.0 (0.82), 540.3 (0.83)", "LAK, whole hole": "534.6 (0.88), 537.2 (0.67), 539.5 (0.66)"}, "edge_eV": {"r²SCAN, whole hole": 531.54, "r²SCAN, half a hole": 531.44, "LAK, whole hole": 531.43}, "mean_energy_eV": {"r²SCAN, whole hole": 538.64, "r²SCAN, half a hole": 538.86, "LAK, whole hole": 538.58}}, {"O": "atom 144", "neighbours_(and_how_many_O_each_metal_has)": "Zn at 1.94 Å (4 O), Zn at 1.95 Å (4 O), Zn at 2.09 Å (5 O), In at 2.15 Å (5 O)", "initial-state_shift_in_r²SCAN_eV": -0.13, "cross-section_in_Mb_at_every_0.5_eV_from_528_eV": {"r²SCAN, whole hole": "0.00 0.00 0.00 0.00 0.00 0.02 0.08 0.20 0.39 0.60 0.71 0.73 0.77 0.81 0.77 0.72 0.75 0.75 0.76 0.79 0.87 0.90 0.82 0.65 0.51 0.46 0.45 0.46 0.46 0.44 0.46 0.44 0.43 0.42 0.40 0.39 0.35 0.33 0.34 0.32 0.29"}, "peaks_in_eV_(and_Mb)": {"r²SCAN, whole hole": "534.5 (0.81), 538.4 (0.90)", "r²SCAN, half a hole": "534.4 (0.83), 538.5 (1.09), 542.7 (0.59)", "LAK, whole hole": "534.3 (0.80), 538.4 (0.86)"}, "edge_eV": {"r²SCAN, whole hole": 531.65, "r²SCAN, half a hole": 531.49, "LAK, whole hole": 531.6}, "mean_energy_eV": {"r²SCAN, whole hole": 538.62, "r²SCAN, half a hole": 538.84, "LAK, whole hole": 538.59}}, {"O": "atom 101", "neighbours_(and_how_many_O_each_metal_has)": "Zn at 1.91 Å (3 O), Zn at 1.93 Å (4 O), Zn at 2.02 Å (4 O), Zn at 2.03 Å (4 O)", "initial-state_shift_in_r²SCAN_eV": 0.13, "cross-section_in_Mb_at_every_0.5_eV_from_528_eV": {"r²SCAN, whole hole": "0.00 0.00 0.00 0.00 0.00 0.01 0.04 0.12 0.26 0.47 0.72 0.83 0.83 0.88 0.85 0.73 0.68 0.69 0.79 0.85 0.86 0.86 0.75 0.60 0.53 0.50 0.50 0.52 0.52 0.47 0.45 0.45 0.44 0.41 0.39 0.37 0.36 0.34 0.33 0.33 0.35"}, "peaks_in_eV_(and_Mb)": {"r²SCAN, whole hole": "534.6 (0.89), 538.3 (0.87)", "r²SCAN, half a hole": "534.6 (0.90), 538.3 (1.07)", "LAK, whole hole": "534.6 (0.85), 538.3 (0.85), 541.7 (0.50)"}, "edge_eV": {"r²SCAN, whole hole": 531.96, "r²SCAN, half a hole": 531.77, "LAK, whole hole": 531.81}, "mean_energy_eV": {"r²SCAN, whole hole": 538.75, "r²SCAN, half a hole": 539.02, "LAK, whole hole": 538.67}}, {"O": "atom 115", "neighbours_(and_how_many_O_each_metal_has)": "Zn at 1.95 Å (4 O), Zn at 1.96 Å (4 O), Zn at 1.96 Å (4 O), Zn at 2.01 Å (4 O)", "initial-state_shift_in_r²SCAN_eV": 0.16, "cross-section_in_Mb_at_every_0.5_eV_from_528_eV": {"r²SCAN, whole hole": "0.00 0.00 0.00 0.00 0.00 0.01 0.02 0.08 0.19 0.35 0.56 0.71 0.77 0.93 1.11 1.15 1.04 0.92 0.82 0.74 0.69 0.66 0.67 0.65 0.57 0.49 0.44 0.45 0.48 0.48 0.48 0.46 0.39 0.35 0.34 0.32 0.33 0.35 0.33 0.30 0.27"}, "peaks_in_eV_(and_Mb)": {"r²SCAN, whole hole": "535.3 (1.15), 543.0 (0.48), 546.5 (0.35)", "r²SCAN, half a hole": "535.9 (1.18), 538.8 (0.91), 542.7 (0.62), 546.0 (0.44)", "LAK, whole hole": "535.3 (1.14), 543.1 (0.46), 546.4 (0.35)"}, "edge_eV": {"r²SCAN, whole hole": 532.21, "r²SCAN, half a hole": 532.03, "LAK, whole hole": 532.09}, "mean_energy_eV": {"r²SCAN, whole hole": 538.62, "r²SCAN, half a hole": 538.87, "LAK, whole hole": 538.54}}, {"O": "atom 92", "neighbours_(and_how_many_O_each_metal_has)": "Zn at 1.94 Å (4 O), Zn at 2.04 Å (4 O), Zn at 2.05 Å (5 O), In at 2.06 Å (5 O)", "initial-state_shift_in_r²SCAN_eV": 0.06, "cross-section_in_Mb_at_every_0.5_eV_from_528_eV": {"r²SCAN, whole hole": "0.00 0.00 0.00 0.00 0.01 0.03 0.09 0.22 0.38 0.47 0.54 0.58 0.66 0.87 1.04 1.02 0.86 0.73 0.71 0.70 0.72 0.72 0.60 0.51 0.57 0.66 0.67 0.65 0.60 0.54 0.46 0.38 0.35 0.34 0.28 0.25 0.28 0.32 0.32 0.33 0.34"}, "peaks_in_eV_(and_Mb)": {"r²SCAN, whole hole": "535.2 (1.06), 540.8 (0.68)", "r²SCAN, half a hole": "532.9 (0.60), 535.3 (1.11), 537.9 (0.94), 541.2 (0.87)", "LAK, whole hole": "535.1 (1.02), 540.8 (0.66)"}, "edge_eV": {"r²SCAN, whole hole": 531.59, "r²SCAN, half a hole": 531.38, "LAK, whole hole": 531.5}, "mean_energy_eV": {"r²SCAN, whole hole": 538.6, "r²SCAN, half a hole": 538.8, "LAK, whole hole": 538.57}}, {"O": "atom 120", "neighbours_(and_how_many_O_each_metal_has)": "Zn at 1.96 Å (4 O), Zn at 1.97 Å (4 O), Zn at 2.09 Å (5 O), In at 2.10 Å (5 O)", "initial-state_shift_in_r²SCAN_eV": -0.41, "cross-section_in_Mb_at_every_0.5_eV_from_528_eV": {"r²SCAN, whole hole": "0.00 0.00 0.00 0.00 0.01 0.05 0.10 0.19 0.33 0.49 0.71 0.88 0.97 1.04 0.89 0.74 0.69 0.59 0.50 0.57 0.64 0.58 0.49 0.47 0.47 0.48 0.57 0.69 0.76 0.72 0.67 0.62 0.52 0.41 0.36 0.39 0.42 0.39 0.34 0.33 0.33"}, "peaks_in_eV_(and_Mb)": {"r²SCAN, whole hole": "534.4 (1.04), 538.0 (0.64), 542.0 (0.76), 546.1 (0.42)", "r²SCAN, half a hole": "534.2 (1.11), 537.6 (0.73), 542.9 (0.86), 545.7 (0.52)", "LAK, whole hole": "534.3 (0.99), 538.0 (0.61), 542.1 (0.73), 546.0 (0.41)"}, "edge_eV": {"r²SCAN, whole hole": 531.72, "r²SCAN, half a hole": 531.57, "LAK, whole hole": 531.66}, "mean_energy_eV": {"r²SCAN, whole hole": 538.88, "r²SCAN, half a hole": 539.07, "LAK, whole hole": 538.85}}, {"O": "atom 109", "neighbours_(and_how_many_O_each_metal_has)": "Zn at 1.89 Å (4 O), Zn at 1.96 Å (4 O), Zn at 2.00 Å (5 O), Zn at 2.18 Å (5 O)", "initial-state_shift_in_r²SCAN_eV": -0.2, "cross-section_in_Mb_at_every_0.5_eV_from_528_eV": {"r²SCAN, whole hole": "0.00 0.00 0.00 0.00 0.00 0.02 0.05 0.13 0.25 0.42 0.64 0.82 0.88 0.89 0.94 0.98 0.86 0.71 0.68 0.74 0.89 0.95 0.81 0.63 0.50 0.43 0.44 0.45 0.43 0.40 0.40 0.42 0.43 0.40 0.36 0.34 0.34 0.34 0.33 0.32 0.34"}, "peaks_in_eV_(and_Mb)": {"r²SCAN, whole hole": "535.4 (0.99), 538.4 (0.95), 543.9 (0.43)", "r²SCAN, half a hole": "535.4 (1.01), 538.4 (1.18), 543.7 (0.53)", "LAK, whole hole": "535.2 (0.94), 538.4 (0.91), 544.0 (0.41)"}, "edge_eV": {"r²SCAN, whole hole": 531.99, "r²SCAN, half a hole": 531.82, "LAK, whole hole": 531.9}, "mean_energy_eV": {"r²SCAN, whole hole": 538.58, "r²SCAN, half a hole": 538.83, "LAK, whole hole": 538.53}}], "mean_spectrum_of_those_atoms": {"cross-section_in_Mb_at_every_0.5_eV_from_528_eV": {"r²SCAN, whole hole": "0.00 0.00 0.00 0.00 0.01 0.02 0.07 0.17 0.32 0.50 0.68 0.77 0.81 0.89 0.92 0.87 0.80 0.73 0.71 0.71 0.74 0.74 0.68 0.60 0.55 0.53 0.53 0.54 0.54 0.51 0.49 0.46 0.43 0.40 0.37 0.35 0.34 0.34 0.33 0.32 0.32", "r²SCAN, half a hole": "0.00 0.00 0.00 0.01 0.02 0.06 0.13 0.23 0.36 0.52 0.65 0.71 0.81 0.90 0.95 0.94 0.90 0.87 0.84 0.86 0.90 0.90 0.83 0.74 0.68 0.66 0.67 0.68 0.66 0.64 0.61 0.58 0.53 0.48 0.45 0.43 0.41 0.39 0.38 0.37 0.37", "LAK, whole hole": "0.00 0.00 0.00 0.00 0.01 0.03 0.09 0.20 0.35 0.53 0.69 0.75 0.80 0.87 0.88 0.83 0.75 0.69 0.67 0.68 0.71 0.71 0.65 0.58 0.52 0.51 0.51 0.52 0.52 0.49 0.47 0.44 0.41 0.38 0.36 0.34 0.34 0.34 0.32 0.32 0.32"}, "peaks_in_eV_(and_Mb)": {"r²SCAN, whole hole": "534.9 (0.92), 538.2 (0.74)", "r²SCAN, half a hole": "535.2 (0.95), 538.2 (0.91)", "LAK, whole hole": "534.8 (0.89), 538.2 (0.72)"}, "edge_eV": {"r²SCAN, whole hole": 531.78, "r²SCAN, half a hole": 531.59, "LAK, whole hole": 531.69}, "mean_energy_eV": {"r²SCAN, whole hole": 538.66, "r²SCAN, half a hole": 538.88, "LAK, whole hole": 538.61}}, "run_times": ["r²SCAN ground state, with core levels and field gradients, in VASP (150 atoms): 481 s on 16 vCPUs (AMD EPYC).", "r²SCAN single point with a core hole, and its absorption at that density, in VASP, 8 runs (150 atoms): 1,046 to 2,634 s each on 16 vCPUs (AMD EPYC, Intel Xeon).", "r²SCAN single point with half a core hole, and its absorption at that density, in VASP, 8 runs (150 atoms): 1,182 to 2,135 s each on 16 vCPUs (AMD EPYC, Intel Xeon).", "LAK single point with a core hole, and its absorption at that density, in VASP, 8 runs (150 atoms): 1,133 to 2,196 s each on 16 vCPUs (AMD EPYC, Intel Xeon).", "LAK ground state, with core levels and field gradients, in VASP (150 atoms): 732 s on 16 vCPUs (AMD EPYC)."]}